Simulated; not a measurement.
{"formula": "C16H18NO3P", "space_group": "P-1", "property": "effective masses", "method": {"name": "r²SCAN+rVV10 without spin–orbit coupling or phonons, as the bare bands' conductivity masses, averaged over each edge's carriers at 300 K", "program": "The DFT code and BoltzTraP2 26.3.1"}, "notes": ["A carrier's mass is the harmonic mean over directions.", "The distance to the next band is the least at one k-point, among the states within 0.1 eV of the edge.", "A density-of-states mass gives the effective density of states at 300 K, and can lie under the conductivity mass where a band isn't parabolic.", "Values are capped at 50 mₑ. A heavier mass is only rough, and the interpolation's noise can make it far too light.", "Coordinates of k are in the reciprocal axes of the conventional cell.", "The remaining notes are on the crystal's structure and ground state.", "In a crystal of molecules, the gap in r²SCAN+rVV10 was typically 35 to 45% narrower than by G₀W₀ in our tests."], "values": {"electron_mass_mₑ": 8.3, "electron_masses_by_direction_mₑ": {"at 14° from a": 4.0, "at 16° from the normal to the ac plane": 11, "at 3° from the normal to the ab plane": "over 50"}, "electron_density_of_states_mass_mₑ": 6.6, "effective_density_of_conduction_states_at_300_K_per_cm3": 4.2e+20, "conduction_bottom_at": "zone-boundary point k = (0.5, 0.5, 0.5)", "distance_to_the_next_conduction_band_eV": 0.04, "hole_mass_mₑ": 19, "hole_masses_by_direction_mₑ": {"along a": 7.4, "at 7° from [01−1]": "over 50", "at 21° from [011]": "over 50"}, "hole_density_of_states_mass_mₑ": 13, "effective_density_of_valence_states_at_300_K_per_cm3": 1.1e+21, "valence_top_at": "zone-boundary point k = (0.5, 0, 0)", "distance_to_the_next_valence_band_eV": 0.01}, "structure": {"cell": {"a": 8.013, "b": 8.092, "c": 11.131, "alpha": 85.79, "beta": 88.2, "gamma": 77.58}, "sites": [["C", "2i", 0.0096, 0.2925, 0.4782], ["C", "2i", 0.0266, 0.5631, 0.8551], ["C", "2i", 0.0429, 0.0751, 0.3411], ["C", "2i", 0.1182, 0.1747, 0.4108], ["C", "2i", 0.1332, 0.9112, 0.6619], ["C", "2i", 0.1638, 0.4127, 0.1399], ["C", "2i", 0.167, 0.6863, 0.5262], ["C", "2i", 0.2056, 0.0313, 0.7315], ["C", "2i", 0.2377, 0.7876, 0.5963], ["C", "2i", 0.2444, 0.531, 0.1846], ["C", "2i", 0.2676, 0.272, 0.0909], ["C", "2i", 0.3081, 0.1531, 0.4126], ["C", "2i", 0.4212, 0.5136, 0.1858], ["C", "2i", 0.4442, 0.2521, 0.0872], ["C", "2i", 0.4801, 0.6285, 0.8653], ["C", "2i", 0.498, 0.3566, 0.763], ["H", "2i", 0.0651, 0.3691, 0.5349], ["H", "2i", 0.0724, 0.5762, 0.762], ["H", "2i", 0.0671, 0.6575, 0.906], ["H", "2i", 0.0898, 0.4374, 0.8922], ["H", "2i", 0.1407, 0.001, 0.9165], ["H", "2i", 0.2099, 0.1466, 0.6743], ["H", "2i", 0.2089, 0.1779, 0.0548], ["H", "2i", 0.2484, 0.5923, 0.4735], ["H", "2i", 0.3367, 0.9745, 0.7574], ["H", "2i", 0.3441, 0.2322, 0.4786], ["H", "2i", 0.3577, 0.189, 0.3241], ["H", "2i", 0.3703, 0.021, 0.4353], ["H", "2i", 0.3751, 0.7724, 0.6009], ["H", "2i", 0.3423, 0.6438, 0.8691], ["H", "2i", 0.363, 0.409, 0.7461], ["H", "2i", 0.4388, 0.687, 0.3208], ["H", "2i", 0.493, 0.7554, 0.1741], ["H", "2i", 0.4763, 0.8553, 0.9542], ["P", "2i", 0.1007, 0.8565, 0.1712], ["O", "2i", 0.1396, 0.6709, 0.2357], ["O", "2i", 0.155, 0.9566, 0.2771], ["O", "2i", 0.1956, 0.8712, 0.0569], ["N", "2i", 0.1053, 0.0793, 0.8407]], "relaxed_in": "r²SCAN+rVV10", "starting_structure": "a measured one from the Crystallography Open Database"}, "ground_state": {"method": "r²SCAN+rVV10", "program": "dft", "energy_above_hull_meV_per_atom": 158, "magnetic_order": "none"}, "notes_on_the_results": {"notes": ["Electrons, whose edge lies at the zone-boundary point k = (0.5, 0.5, 0.5): 4.00 mₑ at 14° from a, 10.6 at 16° from the normal to the ac plane and 60 at 3° from the normal to the ab plane, with a harmonic mean of 8.30. Their density-of-states mass, with all bands and valleys, is 6.57 mₑ. At the edge's own wavevector, the next band lies 0.21 eV higher. Among the states within 0.1 eV of the edge, that vertical distance falls to about 0.04 eV.", "The valence band comes within 0.02 eV of its top at the zone-boundary point k = (0.5, 0.5, 0.5) too.", "Holes, whose edge lies at the zone-boundary point k = (0.5, 0, 0): 7.41 mₑ along a, 51 at 7° from [01−1] and 170 at 21° from [011], with a harmonic mean of 18.7. Their band comes within 0.02 eV of that edge at the zone-boundary point k = (0.5, 0.5, 0.5), where the gap counts as direct. Their density-of-states mass, with all bands and valleys, is 12.7 mₑ. At the edge's own wavevector, the next band lies 0.11 eV lower. Among the states within 0.1 eV of the edge, that vertical distance falls to about 0.01 eV."], "on_the_method": {"known_error": "We have no test on crystals of molecules or on bands as narrow as its electrons' and holes', whose masses depend strongly on the functional, and whose real carriers often hop as small polarons."}}, "run_times": {"this_property": ["r²SCAN+rVV10 single point with band energies, 6 runs (78 atoms, 18 k-points): from 13 s (bands at 1 k-point) to 3.4 min (bands at 320 k-points) on 16 vCPUs (Intel Xeon), summing to 8.2 min.", "BoltzTraP2, band interpolation and Boltzmann transport (78 atoms, 12 bands, 316 irreducible k-points): 5 s on 4 vCPUs (AMD EPYC).", "Together these used 2.2 vCPU-hours."]}}